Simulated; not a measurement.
{"layers_of": "Cp", "formula": "C5H5", "series": "Only the coverage changes.", "abbreviations": {"Cp": "cyclopentadienyl, C5H5"}, "face": "C54-TiSi₂(111)", "about": "Part of a network of reactions for the thermal atomic layer deposition of TiSi2 on itself. The slab was cut from the crystal at rev-vdW-DF2's lattice (a = 4.805, b = 8.267, c = 8.541 Å), and is 6.9 Å thick, with its lowest 42% of atoms held and Si outermost. In rev-vdW-DF2 it had the lowest surface energy of 26 endings of 9 low-index faces that aren't polar, each in its smallest cell, at chemical potentials midway between those of the film's equilibria with its two neighbouring solids. In rev-vdW-DF2's tests of this slab with Cl, CO and an adatom, a finer k-mesh than the energies' moved an energy of adsorption by up to 0.01 eV (1.1%), a wider cell (where the site was the same) by 0.006 eV (0.5%), and more held layers by 0.04 eV (3.5%), where the percentages are of those energies' mean size. The film is taken to be this form of the crystal, though it may grow in another, or be amorphous.", "method": "Plane-wave PAW DFT in our DFT code. rev-vdW-DF2 made the structures and vibrations, from starts that learned potentials proposed, and r²SCAN+rVV10, optB88-vdW and RPBE are single points on those structures. optB88-vdW is close kin to rev-vdW-DF2, so their agreement shows little. RPBE has no dispersion, so it binds large fragments too weakly, to the slab and to each other. A star marks what is adsorbed. Energies are electronic, with no zero-point energy unless they say so. PET-MAD ran with D3 dispersion. The slab is Ti24Si48, with its lowest 30 atoms held, in a cell of 1.36 nm² by 25 Å, with a dipole correction. Its k-mesh is 2×2 shifted for structures and 3×3 for energies, which are extrapolated from a Gaussian smearing of 0.2 eV. Each energy had a search for lower electronic states. rev-vdW-DF2's also tested for a magnet, and the other methods have spin only where it found one. Each layer is the lowest that was found with every copy whole and touching the slab, and with no atom of the slab over about 1.8 Å from its site. It has to repeat with the cell, so an order that doesn't fit is missed. Copies may not come within bonding distance, of about 1.25 single bonds, except by metal, Si or B atoms, or as bare P. Nothing here tests a layer against breaking up, or against a compound of the film. The cell holds only a few copies, and some counts can't pack evenly in it. So where the binding jumps, and by how much, depends on the cell as well as on the ligand. ", "known_errors": ["Against 9 binding energies of H, O and small molecules on Ru, Rh and Ir, derived from measurements, the mean absolute error was 0.33 eV (29% of the mean size) in rev-vdW-DF2, 0.49 (43%) in r²SCAN+rVV10, 0.33 (29%) in optB88-vdW and 0.29 (25%) in RPBE. In rev-vdW-DF2, all of them were too strong. RPBE's error is mostly that of NH₃ and two alkanes, which it binds too weakly or not at all. In rev-vdW-DF2, 7 differences between them of over 0.2 eV (0.61 on average) were 25% off, and 100% had the right sign. So rev-vdW-DF2 missed our pass mark (0.2 eV and 25%, with differences under 50% off and 85% right in sign). Trends between faces are barely tested. No measured case had a halogen, a precursor or a large ligand, or was on Mo or a compound.", "Against the 7 densest layers seen in vacuum on Ru and Rh, the mean absolute error was 0.10 of a layer (17% of the mean size) in rev-vdW-DF2, 0.14 (23%) in r²SCAN+rVV10, 0.10 (17%) in optB88-vdW and 0.08 (14%) in RPBE. Ours end where one more molecule binds by under 30 kT, partly at assumed temperatures, and Cl's and Br's were 56% and 31% too dense in rev-vdW-DF2, though slow sticking may limit the measured ones. Against 2 measured falls of binding with coverage on Ru, the mean absolute error was 0.18 eV (41% of the mean size) in rev-vdW-DF2, 0.15 (34%) in r²SCAN+rVV10, 0.18 (40%) in optB88-vdW and 0.07 (16%) in RPBE. So rev-vdW-DF2 met our pass mark (20% in the layers, and 0.2 eV and 50% in the falls). No measured case was of a large ligand, or on Mo or a compound.", "For 42 random fragments and faces, a search twice as long from another seed differed by 0.010 eV a copy on average over 216 counts (4% of their mean change with coverage), and 0.24 at worst, where no atom of the slab had moved by over 0.8 Å. Where one had, it was 0.037 eV a copy on average over 69 counts (11% of their mean change with coverage), and 0.23 at worst.", "In 54 random cases with no spin in the narrower cells, VASP's r²SCAN+rVV10 gave the changes in a copy's mean energy with coverage within 0.011 eV of this program's on average (2.4% of their mean size), and 0.05 eV at worst."], "search": "At each count the learned potential PET-MAD began 80 to 112 relaxations, of ordered and random arrangements and of changes to the lowest. Another learned potential also ranked the lowest, with short anneals. DFT relaxed up to 5 of each count, and a lower one may exist.", "reaction": "5 CH4(g) → (Cp)* + 7.5 H2(g)", "how_to_read": "A further copy's energy is the mean for those added since the row before. Structures have z from the clean slab's highest atom, and leave out H. Distances between copies leave out H.", "clean_face_in_rev-vdW-DF2": {"sides_Å": [[11.89, 0.0], [-3.26, 11.46]], "repeats_of_its_smallest_cell": 6, "work_function_eV": 4.68, "highest_atoms_Å": "Si 5.89 2.70 -2.36; Si -0.05 2.70 -2.36; Si 8.77 6.52 -2.36; Si 2.82 6.52 -2.36; Si 5.70 10.34 -2.36; Si -0.24 10.34 -2.36; Ti 1.99 1.18 -1.77; Ti 7.94 1.18 -1.77; Ti 4.87 5.00 -1.77; Ti -1.08 5.00 -1.77; Ti 1.80 8.82 -1.77; Ti 7.74 8.82 -1.77; Ti 4.92 0.45 -1.00; Ti 10.87 0.45 -1.00; Ti 7.80 4.27 -1.00; Ti 1.86 4.27 -1.00; Ti 4.73 8.09 -1.00; Ti -1.21 8.09 -1.00; Si 3.81 2.75 -0.64; Si 9.75 2.75 -0.64; Si 6.68 6.57 -0.64; Si 0.74 6.57 -0.64; Si 3.61 10.39 -0.64; Si -2.33 10.39 -0.64; Si 6.14 2.61 0.00; Si 0.20 2.61 0.00; Si 9.02 6.43 0.00; Si 3.07 6.43 0.00; Si 5.95 10.25 0.00; Si 0.01 10.25 0.00"}, "layers": [{"copies": 1, "per_nm²": 0.7, "each_further_copy_eV": {"rev-vdW-DF2": 5.29, "r²SCAN+rVV10": 6.04, "optB88-vdW": 5.14, "RPBE": 6.63, "range": "1.49 eV, 26% of their mean size (0.90 eV without RPBE)", "signs": "agree"}, "in_rev-vdW-DF2": {"copies_by_their_bonds": {"C to 1 Ti (×5)": 1}, "bonds_to_the_slab_Å": {"C–Ti": "2.34 to 2.38"}, "mean_bader_charge_e": -0.4, "work_function_eV": 4.27, "largest_move_of_a_slab_atom_Å": 1.39, "structure_Å": "C 7.19 3.32 2.37; C 8.61 3.14 2.27; C 9.22 4.42 2.36; C 8.19 5.39 2.51; C 6.94 4.72 2.50"}}, {"copies": 2, "per_nm²": 1.5, "mean_of_all_copies_eV": {"rev-vdW-DF2": 5.46, "r²SCAN+rVV10": 6.21, "optB88-vdW": 5.4, "RPBE": 6.88}, "in_rev-vdW-DF2": {"copies_by_their_bonds": {"C to 1 Si": 2}, "bonds_to_the_slab_Å": {"C–Si": "2.04"}, "to_the_nearest_other_copy_Å": "3.78", "mean_bader_charge_e": -0.56, "work_function_eV": 4.3, "largest_move_of_a_slab_atom_Å": 0.3, "structure_Å": "C 0.64 2.66 2.11; C 1.57 1.60 2.47; C 2.85 2.09 2.40; C 2.80 3.49 2.06; C 1.47 3.86 1.91; C 7.51 1.60 2.47; C 8.80 2.09 2.40; C 8.75 3.48 2.06; C 7.41 3.86 1.91; C 6.59 2.66 2.11"}}, {"copies": 3, "per_nm²": 2.2, "each_further_copy_eV": {"rev-vdW-DF2": 5.71, "r²SCAN+rVV10": 6.5, "optB88-vdW": 5.59, "RPBE": 7.13, "range": "1.54 eV, 25% of their mean size (0.91 eV without RPBE)", "signs": "agree"}, "mean_of_all_copies_eV": {"rev-vdW-DF2": 5.54, "r²SCAN+rVV10": 6.31, "optB88-vdW": 5.46, "RPBE": 6.97}, "in_rev-vdW-DF2": {"copies_by_their_bonds": {"C to 1 Si": 3}, "bonds_to_the_slab_Å": {"C–Si": "2.04"}, "to_the_nearest_other_copy_Å": "3.77 to 3.90", "mean_bader_charge_e": -0.57, "work_function_eV": 4.3, "largest_move_of_a_slab_atom_Å": 0.33, "structure_Å": "C 0.10 9.69 2.18; C 1.40 9.10 2.53; C 1.25 7.74 2.64; C -0.14 7.40 2.42; C -0.85 8.56 2.19; C 8.72 3.47 2.06; C 7.37 3.81 1.93; C 6.58 2.59 2.13; C 7.54 1.55 2.47; C 8.81 2.08 2.39; C 0.63 2.73 2.11; C 1.51 1.65 2.51; C 2.81 2.09 2.45; C 2.82 3.48 2.08; C 1.50 3.90 1.90"}}, {"copies": 4, "per_nm²": 2.9, "each_further_copy_eV": {"rev-vdW-DF2": 5.69, "r²SCAN+rVV10": 6.48, "optB88-vdW": 5.55, "RPBE": 7.25, "range": "1.70 eV, 27% of their mean size (0.93 eV without RPBE)", "signs": "agree"}, "mean_of_all_copies_eV": {"rev-vdW-DF2": 5.58, "r²SCAN+rVV10": 6.35, "optB88-vdW": 5.48, "RPBE": 7.04}, "in_rev-vdW-DF2": {"copies_by_their_bonds": {"C to 1 Si": 4}, "bonds_to_the_slab_Å": {"C–Si": "2.05 to 2.06"}, "to_the_nearest_other_copy_Å": "3.81 to 3.84", "mean_bader_charge_e": -0.57, "work_function_eV": 4.33, "largest_move_of_a_slab_atom_Å": 0.3, "structure_Å": "C 0.61 2.70 2.13; C 1.50 1.62 2.52; C 2.80 2.07 2.46; C 2.79 3.46 2.09; C 1.47 3.87 1.92; C 0.02 9.68 2.19; C 1.31 9.16 2.61; C 1.24 7.78 2.68; C -0.11 7.38 2.36; C -0.86 8.51 2.11; C 6.55 2.69 2.13; C 7.41 3.86 1.93; C 8.73 3.46 2.09; C 8.75 2.07 2.45; C 7.45 1.61 2.51; C 5.97 9.69 2.20; C 7.27 9.15 2.61; C 7.18 7.78 2.68; C 5.83 7.39 2.37; C 5.08 8.52 2.12"}}, {"copies": 5, "per_nm²": 3.7, "each_further_copy_eV": {"rev-vdW-DF2": 5.99, "r²SCAN+rVV10": 6.67, "optB88-vdW": 5.88, "RPBE": 7.44, "range": "1.56 eV, 24% of their mean size (0.79 eV without RPBE)", "signs": "agree"}, "mean_of_all_copies_eV": {"rev-vdW-DF2": 5.66, "r²SCAN+rVV10": 6.41, "optB88-vdW": 5.56, "RPBE": 7.12}, "in_rev-vdW-DF2": {"copies_by_their_bonds": {"C to 1 Si": 4, "C to 1 Si and 1 Ti; H to 1 Ti": 1}, "bonds_to_the_slab_Å": {"C–Si": "1.97 to 2.03", "C–Ti": "2.64", "H–Ti": "2.05"}, "to_the_nearest_other_copy_Å": "3.36 to 3.46", "mean_bader_charge_e": -0.6, "work_function_eV": 4.23, "largest_move_of_a_slab_atom_Å": 0.37, "structure_Å": "C 1.87 3.27 3.72; C 1.91 1.82 3.68; C 0.93 1.37 2.85; C 0.22 2.54 2.26; C 0.88 3.71 2.89; C 2.51 10.27 2.72; C 2.28 11.56 2.15; C 0.93 11.67 1.81; C 0.29 10.36 2.10; C 1.33 9.56 2.71; C 9.91 7.67 3.43; C 8.93 6.70 3.85; C 9.01 5.60 3.03; C 10.01 5.86 2.00; C 10.60 7.16 2.36; C 6.83 10.07 3.50; C 5.88 11.16 3.50; C 5.95 11.82 2.29; C 6.95 11.14 1.45; C 7.49 10.05 2.30; C 3.50 6.41 2.05; C 4.47 7.51 1.88; C 5.75 6.97 2.02; C 5.62 5.57 2.31; C 4.29 5.24 2.36"}}, {"copies": 6, "per_nm²": 4.4, "each_further_copy_eV": {"rev-vdW-DF2": 6.35, "r²SCAN+rVV10": 7.02, "optB88-vdW": 6.27, "RPBE": 8.24, "range": "1.97 eV, 28% of their mean size (0.75 eV without RPBE)", "signs": "agree"}, "mean_of_all_copies_eV": {"rev-vdW-DF2": 5.78, "r²SCAN+rVV10": 6.51, "optB88-vdW": 5.68, "RPBE": 7.3}, "in_rev-vdW-DF2": {"copies_by_their_bonds": {"C to 1 Si": 4, "C to 1 Si and 1 Ti; H to 1 Ti": 1, "C to 1 Si; H to 1 Ti": 1}, "bonds_to_the_slab_Å": {"C–Si": "1.97 to 2.02", "C–Ti": "2.64", "H–Ti": "2.08 to 2.10"}, "to_the_nearest_other_copy_Å": "3.19 to 3.31", "mean_bader_charge_e": -0.61, "work_function_eV": 4.04, "largest_move_of_a_slab_atom_Å": 0.3, "structure_Å": "C 4.14 5.64 3.41; C 4.81 6.25 2.38; C 3.86 7.13 1.67; C 2.59 7.01 2.43; C 2.78 6.10 3.43; C 1.31 2.82 3.62; C 0.04 3.49 3.53; C -0.11 4.02 2.28; C 1.09 3.64 1.47; C 1.95 2.91 2.42; C 8.30 2.89 2.76; C 7.45 3.66 2.00; C 6.11 3.04 2.03; C 6.23 1.91 2.94; C 7.55 1.82 3.35; C 5.99 10.52 2.08; C 6.84 11.71 1.88; C 8.09 11.43 2.41; C 8.06 10.12 3.00; C 6.80 9.58 2.83; C 1.85 10.17 2.30; C 1.00 11.05 1.47; C -0.17 11.36 2.32; C -0.03 10.70 3.51; C 1.22 9.98 3.50; C 10.87 7.00 3.63; C 9.74 6.24 4.12; C 8.72 6.33 3.21; C 9.16 7.14 2.06; C 10.53 7.56 2.43"}}, {"copies": 7, "per_nm²": 5.1, "mean_of_all_copies_eV": {"rev-vdW-DF2": 6.08, "r²SCAN+rVV10": 6.84, "optB88-vdW": 5.97, "RPBE": 7.75}, "in_rev-vdW-DF2": {"copies_by_their_bonds": {"C to 1 Si": 4, "C to 1 Si; C to 1 Ti; H to 1 Ti": 1, "C to 1 Si; C to 1 Si and 1 Ti; C to 1 Ti": 1, "C to 1 Si; H to 1 Ti": 1}, "bonds_to_the_slab_Å": {"C–Si": "1.99 to 2.34", "C–Ti": "2.61 to 2.63", "H–Ti": "2.00 to 2.10"}, "to_the_nearest_other_copy_Å": "3.04 to 3.14", "mean_bader_charge_e": -0.63, "work_function_eV": 4.14, "largest_move_of_a_slab_atom_Å": 0.93, "structure_Å": "C 8.73 7.23 2.39; C 9.23 8.50 3.00; C 8.53 8.75 4.15; C 7.54 7.71 4.33; C 7.63 6.82 3.30; C 3.51 3.20 2.33; C 4.33 3.97 3.21; C 4.13 5.31 2.98; C 3.11 5.45 1.95; C 2.74 4.08 1.59; C -0.65 11.39 3.53; C 0.19 12.01 4.40; C 1.55 11.91 3.90; C 1.53 11.21 2.72; C 0.13 10.82 2.41; C 8.45 3.97 1.63; C 7.05 3.85 1.55; C 6.72 2.47 1.98; C 7.96 1.86 2.36; C 8.99 2.75 2.14; C -0.76 1.00 3.95; C -0.26 2.31 4.31; C 0.48 2.80 3.27; C 0.49 1.81 2.16; C -0.34 0.69 2.68; C 0.88 7.41 3.38; C 0.14 6.17 3.40; C -0.31 5.89 2.14; C 0.08 7.00 1.23; C 0.89 7.89 2.09; C 4.38 9.61 3.26; C 4.15 8.43 2.51; C 5.27 8.17 1.72; C 6.21 9.27 1.92; C 5.63 10.10 2.94"}}], "denser_layers": "With 8 copies PET-MAD's relaxations left no such layer: two copies came within bonding distance (57 starts); a copy rose out of contact with the slab (4 starts); one of the slab's atoms left its site (3 starts). DFT didn't try that count. So the last row is where the search ended, and a real layer may saturate before or after it.", "whether_the_methods_agree_on_further_copies": {"margin_eV": 0.05, "on_each_member's_sign": {"agree": 5, "disagree": 0}, "on_each_pair's_order": {"agree": 9, "disagree": 0, "too_close_to_tell": 1}}, "doubts": ["Some of these results are doubtful; see the notes after them."], "notes_on_the_results": {"doubts": ["With 1, 7 in the cell, atoms of the slab move by up to 1.4 Å, which the listed structures don't show. So those energies include a lifting of atoms or a rebuilding of the face, which wasn't searched for itself. They can lie several eV a cell above the lowest, so no further copy's energy is listed between such a row and the next."]}, "run_times": ["a search for a fragment's layers with the learned potential PET-MAD (152 atoms): 6,384 s on 16 vCPUs (AMD EPYC).", "anneals by molecular dynamics, and relaxations with a learned potential, and not DFT, 7 runs (82 to 142 atoms): 35 to 120 s each on one shared H100.", "relaxations with a learned potential, and not DFT, 7 runs (82 to 142 atoms): 1 to 3 s each on one shared H100.", "rev-vdW-DF2 relaxation of a slab in our DFT code, 31 runs (72 to 142 atoms): 25 to 697 s each on 16 vCPUs (AMD EPYC, Intel Xeon).", "rev-vdW-DF2 single point on a slab in our DFT code, with a search for lower electronic states, 9 runs (72 to 142 atoms): 14 to 764 s each on 16 vCPUs (AMD EPYC, Intel Xeon).", "r²SCAN+rVV10 single point on a slab in our DFT code, with a search for lower electronic states, 8 runs (72 to 142 atoms): 85 to 378 s each on 16 vCPUs (AMD EPYC, Intel Xeon).", "optB88-vdW single point on a slab in our DFT code, with a search for lower electronic states, 8 runs (72 to 142 atoms): 27 to 232 s each on 16 vCPUs (AMD EPYC, Intel Xeon).", "RPBE single point on a slab in our DFT code, with a search for lower electronic states, 8 runs (72 to 142 atoms): 19 to 93 s each on 16 vCPUs (AMD EPYC, Intel Xeon)."]}